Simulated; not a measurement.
{"formula": "NaInTiCl6", "space_group": "P312", "property": "Bader charges", "method": {"name": "r²SCAN+U+rVV10 (U = 1.4 eV on Ti), with Bader's analysis of the density", "program": "our DFT code", "known_error": "In our tests on over 100 crystals, our DFT code's and VASP's mean charges of an element differed by 0.01 e in the median, and by about 0.3 e at most, in perchlorates, where our DFT code's match a calculation with all the electrons."}, "notes": ["A Bader charge is not an oxidation state: in a salt it's usually smaller, and in an alloy it also counts how the atoms share the space.", "Our own script averages the atoms' charges, and gives any maximum of the density on a bond between two like atoms of a non-metal or metalloid to those atoms.", "The remaining notes are on the crystal's structure and ground state.", "In our tests on five chlorides and bromides, the gap in r²SCAN with a U was up to 1.5 eV too narrow."], "structure": {"cell": {"a": 6.758, "c": 6.176}, "sites": [["Na", "1a", 0, 0, 0], ["In", "1d", "1/3", "2/3", 0.5], ["Ti", "1e", "2/3", "1/3", 0], ["Cl", "6l", 0.3745, 0.0586, 0.7767]], "relaxed_in": "r²SCAN+U+rVV10 (U = 1.4 eV on Ti)", "starting_structure": "a calculated one from the Alexandria database"}, "values": {"mean_charges_e": {"Na": 0.88, "In": 0.91, "Ti": 2.14, "Cl": -0.66}, "mean_basin_volumes_Å3": {"Na": 8.9, "In": 28.9, "Ti": 8.3, "Cl": 32.2}}, "ground_state": {"method": "r²SCAN+U+rVV10", "program": "our DFT code", "energy_above_hull_meV_per_atom": 101, "magnetic_order": "none"}, "notes_on_the_results": {"notes": ["The basins leave out 2% of the cell, where the density is under 0.001 electrons per bohr³."]}, "run_times": {"this_property": ["Our DFT code, r²SCAN+U+rVV10 single point with Bader charges (9 atoms, 192 k-points): 42 s on 4 vCPUs (Intel Xeon)."]}}